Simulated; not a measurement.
{"material": "Cd₀.₅Mg₀.₅Se/GaSb on GaSb(110)", "family": "junctions between semiconductors of different families", "design": {"substrate": "GaSb", "face": "110", "first": "Cd0.5Mg0.5Se", "second": "GaSb"}, "junction": "Cd₀.₅Mg₀.₅Se/GaSb on GaSb(110)", "substrate": "GaSb", "face": "110", "method": "VASP. Each layer is strained to the substrate's lattice and relaxed in r²SCAN+rVV10. Its band edges are HSE06's, plus the shift that spin–orbit coupling gives the valence edge in r²SCAN. A superlattice of the two, relaxed in r²SCAN, lines them up. An alloy's conduction edge is the centre of its lowest unfolded valley. Its valence edge comes from the centre of its cell's three top levels, split again by the standard three-band formula, with its parents' calculated splitting under this strain and the cell's own strength of spin–orbit coupling.", "check_against_measurements": {"summary": "Against 14 measured junctions between families, the barrier for holes missed by 0.38 eV on average and by up to 0.75. Ten have germanium or its tin alloy as one side, six of them from one laboratory, and all ten steps came out too large in size. Only two join a III–V to a II–VI, and both came out about 0.2 eV too small. The other two, with silicon and copper chloride, came out 0.6 eV too small, and silicon-rich layers were left out of these rules after that was seen. Ten were measured on (001), where the offset depends on the interface's make-up, and all were calculated on (110). Barriers for electrons missed by 0.34 on average, their changes were no better than predicting none, and the gaps weren't scored.", "properties": {"barrier for holes": {"bar": "missed, with values 0.38 eV off on average against a bar of 0.34, though its error in a change is 0.17 where predicting no change has 0.49", "least_change_taken_as_resolved": "0.65 eV"}}, "failed": {"barrier for electrons": "an error in a change of 0.34 eV, against a bar of 0.17 and 0.33 for predicting no change"}}, "limits": "The atoms are at rest and the interfaces abrupt. Each layer is taken as coherent and uniform, whether or not it could be grown so. This method's gaps are mostly too small, by up to about 0.3 eV in cubic III–V compounds, 0.5 in cubic II–VI ones and 0.9 in ZnO, so it can close a narrow gap that is really open. Real interfaces between families mix and dope each other, which is left out. Against the centre of the top levels in cells of 256 atoms, in r²SCAN without spin–orbit coupling, an alloy's valence edge was mostly within 0.04 eV, but up to 0.12 too low in alloys of very unlike anions, whose highest, partly localised level lay up to 0.18 above it. The small cell also mixes the valleys, so the conduction edge can lie 0.3 eV above the cell's lowest level, and is then uncertain by about 0.1.", "definition": "A barrier is the step in energy that a carrier meets in passing from the first layer into the second, as the mean of the superlattice's two interfaces. For electrons it is the second layer's conduction edge less the first's, and for holes the first layer's valence edge less the second's.", "barriers_eV": {"HSE06": {"electrons": 0.309, "holes": -1.81}, "HSE06 with spin–orbit coupling": {"electrons": 0.309, "holes": -1.955}}, "alignment_as_calculated": "of type II, with electrons in the first layer and holes in the second, whose edges lie 0.28 eV apart (within the method's error of touching), though its smaller barrier is near enough to zero for the method's error to change the type", "first_layer": {"material": "Cd0.5Mg0.5Se", "cell": "one special quasirandom structure of 32 atoms", "unstrained_a_by_Vegards_law_A": 6.025, "mean_strain_in_plane_percent": 1.39, "strain_along_growth_axis_percent": -1.41, "mean_tensile_stress_in_plane_GPa": 1.1, "mean_bond_lengths_A": {"Cd–Se": 2.661, "Mg–Se": 2.583}, "band_gap_eV": {"HSE06": 2.316, "HSE06 with spin–orbit coupling": 2.24}, "HSE06_valleys_above_conduction_edge_eV": {"Γ": [0.0], "L": [1.58, 1.57, 1.7, 1.71], "X": [1.71, 1.71, 1.7], "Δ": [1.86, 1.86, 1.84]}, "splitting_of_top_two_valence_bands_from_its_parents_under_this_strain_eV": 0.1, "small_cells_own_highest_level_above_the_valence_edge_eV": 0.021, "structure_before_relaxing": {"cell_A": [[8.639, 0.0, 0.0], [0.0, 12.218, 0.0], [0.0, 0.0, 8.45]], "symbols": ["Cd", "Se", "Cd", "Se", "Mg", "Se", "Cd", "Se", "Cd", "Se", "Cd", "Se", "Cd", "Se", "Mg", "Se", "Mg", "Se", "Cd", "Se", "Mg", "Se", "Mg", "Se", "Cd", "Se", "Mg", "Se", "Mg", "Se", "Mg", "Se"], "positions_A": [[0.0, 0.0, 1.056], [0.0, 1.527, 3.169], [2.16, 3.054, 3.169], [2.16, 4.582, 1.056], [0.0, 0.0, 5.281], [0.0, 1.527, 7.394], [2.16, 3.054, 7.394], [2.16, 4.582, 5.281], [0.0, 6.109, 1.056], [0.0, 7.636, 3.169], [2.16, 9.164, 3.169], [2.16, 10.691, 1.056], [0.0, 6.109, 5.281], [0.0, 7.636, 7.394], [2.16, 9.164, 7.394], [2.16, 10.691, 5.281], [4.32, 0.0, 1.056], [4.32, 1.527, 3.169], [6.48, 3.054, 3.169], [6.48, 4.582, 1.056], [4.32, 0.0, 5.281], [4.32, 1.527, 7.394], [6.48, 3.054, 7.394], [6.48, 4.582, 5.281], [4.32, 6.109, 1.056], [4.32, 7.636, 3.169], [6.48, 9.164, 3.169], [6.48, 10.691, 1.056], [4.32, 6.109, 5.281], [4.32, 7.636, 7.394], [6.48, 9.164, 7.394], [6.48, 10.691, 5.281]]}, "structure_after_relaxing": {"cell_A": [[8.639, 0.0, 0.0], [0.0, 12.218, 0.0], [0.0, 0.0, 8.401]], "symbols": ["Cd", "Se", "Cd", "Se", "Mg", "Se", "Cd", "Se", "Cd", "Se", "Cd", "Se", "Cd", "Se", "Mg", "Se", "Mg", "Se", "Cd", "Se", "Mg", "Se", "Mg", "Se", "Cd", "Se", "Mg", "Se", "Mg", "Se", "Mg", "Se"], "positions_A": [[-0.013, -0.055, 1.025], [0.006, 1.474, 3.199], [2.177, 3.007, 3.16], [2.165, 4.598, 1.042], [-0.001, -0.055, 5.268], [-0.061, 1.536, 7.291], [2.167, 2.994, 7.328], [2.206, 4.648, 5.248], [-0.012, 6.122, 1.029], [-0.054, 7.716, 3.151], [2.179, 9.168, 3.174], [2.219, 10.705, 1.002], [-0.021, 6.105, 5.265], [-0.009, 7.767, 7.345], [2.18, 9.149, 7.355], [2.167, 10.747, 5.323], [4.333, -0.023, 1.036], [4.324, 1.434, 3.156], [6.474, 3.013, 3.167], [6.487, 4.542, 0.999], [4.325, -0.035, 5.272], [4.372, 1.49, 7.349], [6.456, 3.021, 7.328], [6.416, 4.603, 5.3], [4.346, 6.121, 1.042], [4.381, 7.662, 3.206], [6.465, 9.197, 3.163], [6.418, 10.659, 1.042], [4.323, 6.13, 5.272], [4.326, 7.707, 7.303], [6.456, 9.185, 7.327], [6.476, 10.718, 5.249]]}}, "second_layer": {"material": "GaSb", "cell": "four atoms", "unstrained_a_by_Vegards_law_A": 6.109, "mean_strain_in_plane_percent": 0.0, "strain_along_growth_axis_percent": 0.0, "mean_tensile_stress_in_plane_GPa": -0.1, "mean_bond_lengths_A": {"Ga–Sb": 2.645}, "band_gap_eV": {"HSE06": 0.815, "HSE06 with spin–orbit coupling": 0.593}, "HSE06_valleys_above_conduction_edge_eV": {"Γ": [-0.0], "L": [0.19, 0.19, 0.19, 0.19], "Δ": [0.55, 0.55, 0.55], "X": [0.6, 0.6, 0.6]}, "r2SCAN_splitting_of_top_two_valence_bands_eV": 0.0, "structure_before_relaxing": {"cell_A": [[4.32, 0.0, 0.0], [0.0, 6.109, 0.0], [0.0, 0.0, 4.32]], "symbols": ["Ga", "Sb", "Ga", "Sb"], "positions_A": [[0.0, 0.0, 1.08], [0.0, 1.527, 3.24], [2.16, 3.054, 3.24], [2.16, 4.582, 1.08]]}, "structure_after_relaxing": {"cell_A": [[4.32, 0.0, 0.0], [0.0, 6.109, 0.0], [0.0, 0.0, 4.32]], "symbols": ["Ga", "Sb", "Ga", "Sb"], "positions_A": [[0.0, 0.0, 1.08], [0.0, 1.527, 3.24], [2.16, 3.054, 3.24], [2.16, 4.582, 1.08]]}}, "superlattice_before_relaxing": {"cell_A": [[8.639, 0.0, 0.0], [0.0, 12.218, 0.0], [0.0, 0.0, 34.081]], "symbols": ["Cd", "Se", "Cd", "Se", "Mg", "Se", "Cd", "Se", "Cd", "Se", "Cd", "Se", "Cd", "Se", "Mg", "Se", "Mg", "Se", "Cd", "Se", "Mg", "Se", "Mg", "Se", "Cd", "Se", "Mg", "Se", "Mg", "Se", "Mg", "Se", "Cd", "Se", "Cd", "Se", "Mg", "Se", "Cd", "Se", "Cd", "Se", "Cd", "Se", "Cd", "Se", "Mg", "Se", "Mg", "Se", "Cd", "Se", "Mg", "Se", "Mg", "Se", "Cd", "Se", "Mg", "Se", "Mg", "Se", "Mg", "Se", "Ga", "Sb", "Ga", "Sb", "Ga", "Sb", "Ga", "Sb", "Ga", "Sb", "Ga", "Sb", "Ga", "Sb", "Ga", "Sb", "Ga", "Sb", "Ga", "Sb", "Ga", "Sb", "Ga", "Sb", "Ga", "Sb", "Ga", "Sb", "Ga", "Sb", "Ga", "Sb", "Ga", "Sb", "Ga", "Sb", "Ga", "Sb", "Ga", "Sb", "Ga", "Sb", "Ga", "Sb", "Ga", "Sb", "Ga", "Sb", "Ga", "Sb", "Ga", "Sb", "Ga", "Sb", "Ga", "Sb", "Ga", "Sb", "Ga", "Sb", "Ga", "Sb", "Ga", "Sb"], "positions_A": [[8.626, 12.163, 1.025], [0.006, 1.474, 3.199], [2.177, 3.007, 3.16], [2.165, 4.598, 1.042], [8.638, 12.163, 5.268], [8.579, 1.536, 7.291], [2.167, 2.994, 7.328], [2.206, 4.648, 5.248], [8.628, 6.122, 1.029], [8.585, 7.716, 3.151], [2.179, 9.168, 3.174], [2.219, 10.705, 1.002], [8.619, 6.105, 5.265], [8.63, 7.767, 7.345], [2.18, 9.149, 7.355], [2.167, 10.747, 5.323], [4.333, 12.195, 1.036], [4.324, 1.434, 3.156], [6.474, 3.013, 3.167], [6.487, 4.542, 0.999], [4.325, 12.183, 5.272], [4.372, 1.49, 7.349], [6.456, 3.021, 7.328], [6.416, 4.603, 5.3], [4.346, 6.121, 1.042], [4.381, 7.662, 3.206], [6.465, 9.197, 3.163], [6.418, 10.659, 1.042], [4.323, 6.13, 5.272], [4.326, 7.707, 7.303], [6.456, 9.185, 7.327], [6.476, 10.718, 5.249], [8.626, 12.163, 9.425], [0.006, 1.474, 11.6], [2.177, 3.007, 11.561], [2.165, 4.598, 9.443], [8.638, 12.163, 13.669], [8.579, 1.536, 15.692], [2.167, 2.994, 15.729], [2.206, 4.648, 13.648], [8.628, 6.122, 9.43], [8.585, 7.716, 11.551], [2.179, 9.168, 11.574], [2.219, 10.705, 9.403], [8.619, 6.105, 13.665], [8.63, 7.767, 15.746], [2.18, 9.149, 15.755], [2.167, 10.747, 13.724], [4.333, 12.195, 9.437], [4.324, 1.434, 11.557], [6.474, 3.013, 11.568], [6.487, 4.542, 9.4], [4.325, 12.183, 13.673], [4.372, 1.49, 15.75], [6.456, 3.021, 15.728], [6.416, 4.603, 13.7], [4.346, 6.121, 9.443], [4.381, 7.662, 11.607], [6.465, 9.197, 11.564], [6.418, 10.659, 9.443], [4.323, 6.13, 13.673], [4.326, 7.707, 15.704], [6.456, 9.185, 15.728], [6.476, 10.718, 13.65], [0.0, -0.0, 17.882], [0.0, 1.527, 20.041], [2.16, 3.054, 20.041], [2.16, 4.582, 17.882], [0.0, -0.0, 22.201], [0.0, 1.527, 24.361], [2.16, 3.054, 24.361], [2.16, 4.582, 22.201], [0.0, -0.0, 26.521], [0.0, 1.527, 28.681], [2.16, 3.054, 28.681], [2.16, 4.582, 26.521], [0.0, -0.0, 30.841], [0.0, 1.527, 33.001], [2.16, 3.054, 33.001], [2.16, 4.582, 30.841], [0.0, 6.109, 17.882], [0.0, 7.636, 20.041], [2.16, 9.164, 20.041], [2.16, 10.691, 17.882], [0.0, 6.109, 22.201], [0.0, 7.636, 24.361], [2.16, 9.164, 24.361], [2.16, 10.691, 22.201], [0.0, 6.109, 26.521], [0.0, 7.636, 28.681], [2.16, 9.164, 28.681], [2.16, 10.691, 26.521], [0.0, 6.109, 30.841], [0.0, 7.636, 33.001], [2.16, 9.164, 33.001], [2.16, 10.691, 30.841], [4.32, -0.0, 17.882], [4.32, 1.527, 20.041], [6.48, 3.054, 20.041], [6.48, 4.582, 17.882], [4.32, -0.0, 22.201], [4.32, 1.527, 24.361], [6.48, 3.054, 24.361], [6.48, 4.582, 22.201], [4.32, -0.0, 26.521], [4.32, 1.527, 28.681], [6.48, 3.054, 28.681], [6.48, 4.582, 26.521], [4.32, -0.0, 30.841], [4.32, 1.527, 33.001], [6.48, 3.054, 33.001], [6.48, 4.582, 30.841], [4.32, 6.109, 17.882], [4.32, 7.636, 20.041], [6.48, 9.164, 20.041], [6.48, 10.691, 17.882], [4.32, 6.109, 22.201], [4.32, 7.636, 24.361], [6.48, 9.164, 24.361], [6.48, 10.691, 22.201], [4.32, 6.109, 26.521], [4.32, 7.636, 28.681], [6.48, 9.164, 28.681], [6.48, 10.691, 26.521], [4.32, 6.109, 30.841], [4.32, 7.636, 33.001], [6.48, 9.164, 33.001], [6.48, 10.691, 30.841]]}, "superlattice_after_relaxing": {"cell_A": [[8.639, 0.0, 0.0], [0.0, 12.218, 0.0], [0.0, 0.0, 34.081]], "symbols": ["Cd", "Se", "Cd", "Se", "Mg", "Se", "Cd", "Se", "Cd", "Se", "Cd", "Se", "Cd", "Se", "Mg", "Se", "Mg", "Se", "Cd", "Se", "Mg", "Se", "Mg", "Se", "Cd", "Se", "Mg", "Se", "Mg", "Se", "Mg", "Se", "Cd", "Se", "Cd", "Se", "Mg", "Se", "Cd", "Se", "Cd", "Se", "Cd", "Se", "Cd", "Se", "Mg", "Se", "Mg", "Se", "Cd", "Se", "Mg", "Se", "Mg", "Se", "Cd", "Se", "Mg", "Se", "Mg", "Se", "Mg", "Se", "Ga", "Sb", "Ga", "Sb", "Ga", "Sb", "Ga", "Sb", "Ga", "Sb", "Ga", "Sb", "Ga", "Sb", "Ga", "Sb", "Ga", "Sb", "Ga", "Sb", "Ga", "Sb", "Ga", "Sb", "Ga", "Sb", "Ga", "Sb", "Ga", "Sb", "Ga", "Sb", "Ga", "Sb", "Ga", "Sb", "Ga", "Sb", "Ga", "Sb", "Ga", "Sb", "Ga", "Sb", "Ga", "Sb", "Ga", "Sb", "Ga", "Sb", "Ga", "Sb", "Ga", "Sb", "Ga", "Sb", "Ga", "Sb", "Ga", "Sb", "Ga", "Sb", "Ga", "Sb"], "positions_A": [[8.62, 12.123, 0.987], [-0.003, 1.282, 3.273], [2.167, 2.796, 3.136], [2.163, 4.425, 1.017], [8.626, 11.957, 5.314], [8.584, 1.336, 7.328], [2.177, 2.801, 7.309], [2.214, 4.451, 5.224], [8.637, 6.013, 0.986], [8.588, 7.513, 3.195], [2.175, 8.958, 3.172], [2.189, 10.563, 1.013], [8.62, 5.904, 5.304], [8.636, 7.571, 7.38], [2.174, 8.964, 7.334], [2.164, 10.56, 5.314], [4.331, 12.016, 1.107], [4.319, 1.23, 3.226], [6.468, 2.805, 3.162], [6.478, 4.413, 1.024], [4.336, 11.968, 5.323], [4.384, 1.289, 7.384], [6.469, 2.818, 7.331], [6.416, 4.398, 5.304], [4.326, 6.026, 1.017], [4.383, 7.476, 3.263], [6.476, 8.975, 3.168], [6.446, 10.516, 1.061], [4.332, 5.923, 5.3], [4.319, 7.513, 7.323], [6.462, 8.972, 7.33], [6.478, 10.505, 5.251], [8.618, 11.972, 9.47], [-0.004, 1.269, 11.656], [2.173, 2.797, 11.546], [2.163, 4.397, 9.436], [8.631, 11.956, 13.722], [8.608, 1.362, 15.752], [2.164, 2.937, 15.822], [2.212, 4.453, 13.615], [8.627, 5.927, 9.471], [8.583, 7.519, 11.598], [2.179, 8.973, 11.542], [2.216, 10.512, 9.386], [8.626, 5.889, 13.703], [8.637, 7.56, 15.81], [2.174, 8.979, 15.711], [2.163, 10.553, 13.69], [4.332, 11.991, 9.463], [4.319, 1.217, 11.59], [6.462, 2.806, 11.54], [6.481, 4.351, 9.391], [4.328, 11.966, 13.705], [4.355, 1.355, 15.751], [6.479, 2.841, 15.705], [6.42, 4.399, 13.67], [4.337, 5.935, 9.47], [4.384, 7.465, 11.65], [6.465, 8.991, 11.542], [6.414, 10.455, 9.437], [4.328, 5.903, 13.692], [4.323, 7.51, 15.749], [6.466, 8.99, 15.686], [6.478, 10.515, 13.618], [-0.007, 0.089, 17.921], [-0.005, 1.737, 19.997], [2.159, 3.261, 20.067], [2.159, 4.752, 17.905], [0.001, 0.207, 22.159], [-0.0, 1.732, 24.326], [2.161, 3.256, 24.38], [2.16, 4.781, 22.223], [-0.001, 0.204, 26.481], [-0.001, 1.733, 28.637], [2.159, 3.261, 28.695], [2.159, 4.789, 26.532], [-0.001, 0.215, 30.792], [-0.002, 1.691, 32.964], [2.188, 3.161, 32.953], [2.16, 4.79, 30.86], [-0.024, 6.231, 17.941], [-0.0, 7.855, 20.027], [2.161, 9.391, 20.04], [2.162, 10.81, 17.833], [0.001, 6.309, 22.174], [0.0, 7.846, 24.331], [2.162, 9.372, 24.366], [2.161, 10.898, 22.207], [-0.0, 6.316, 26.483], [-0.0, 7.841, 28.642], [2.159, 9.369, 28.69], [2.16, 10.898, 26.526], [-0.0, 6.325, 30.797], [0.002, 7.806, 32.966], [2.168, 9.3, 32.945], [2.165, 10.912, 30.845], [4.327, 0.091, 17.928], [4.326, 1.742, 20.002], [6.482, 3.284, 20.041], [6.485, 4.69, 17.821], [4.32, 0.21, 22.164], [4.32, 1.73, 24.336], [6.479, 3.257, 24.369], [6.48, 4.784, 22.211], [4.32, 0.206, 26.497], [4.32, 1.736, 28.656], [6.48, 3.263, 28.693], [6.48, 4.789, 26.526], [4.319, 0.235, 30.826], [4.32, 1.625, 33.053], [6.451, 3.159, 32.95], [6.477, 4.793, 30.86], [4.349, 6.224, 17.922], [4.322, 7.852, 20.011], [6.479, 9.387, 20.052], [6.478, 10.792, 17.837], [4.319, 6.308, 22.162], [4.319, 7.843, 24.324], [6.478, 9.372, 24.37], [6.479, 10.9, 22.213], [4.32, 6.314, 26.479], [4.319, 7.844, 28.635], [6.48, 9.368, 28.7], [6.479, 10.895, 26.532], [4.318, 6.322, 30.784], [4.316, 7.785, 32.965], [6.47, 9.293, 32.957], [6.474, 10.911, 30.858]]}, "run_times": ["r²SCAN+rVV10 relaxation of a strained layer in VASP, 2 runs (4 to 32 atoms): 118 to 4,762 s each on 16 vCPUs (AMD EPYC).", "r²SCAN and HSE06 levels of a strained layer in VASP, 2 runs (4 to 32 atoms): 167 to 2,156 s each on 16 vCPUs (AMD EPYC, Intel Xeon).", "r²SCAN levels of a strained layer, without and with spin–orbit coupling, in VASP, 2 runs (4 to 32 atoms): 142 to 527 s each on 16 vCPUs (AMD EPYC).", "r²SCAN relaxation of the superlattice in VASP (128 atoms): 2,629 s on 60 vCPUs (Intel Xeon)."]}